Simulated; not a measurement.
{"formula": "RbAgThSe3", "space_group": "Cmcm", "property": "spin–orbit splittings at the band edges", "method": {"name": "r²SCAN with spin–orbit coupling", "program": "dft", "known_error": "In our tests on 11 semiconductors with no atom heavier than tellurium, r²SCAN's split-off energies were typically 5% under the measured ones (in Carrier and Wei, arXiv:cond-mat/0403409), while its gaps are usually too narrow, and its spin splittings have had only one test against measurement (Sakano et al., arXiv:1205.3005)."}, "notes": ["The bands, and so the gap, were made self-consistent with spin–orbit coupling, with no atom moved.", "The crystal has an inversion, which with time reversal keeps every level twofold, so no band's spins are split.", "Coordinates of k are in the reciprocal axes of the conventional cell.", "The remaining notes are on the crystal's structure and ground state.", "r²SCAN+rVV10 puts Cu's and Ag's filled d levels too high, so such a compound's gap is typically 0.6 to 1.1 eV too narrow, and can close."], "caution": "Some of these results are doubtful; see the notes after them.", "values": {"r²SCAN_gap_without_the_coupling_eV": 2.41, "r²SCAN_gap_with_the_coupling_eV": 2.36, "valence_top_at": "Γ", "conduction_bottom_at": "zone-boundary point k = (0, 1, 0)", "valence_spin_splitting_meV": 0, "valence_spin_splitting_coefficient_α_eV_Å": 0, "conduction_spin_splitting_meV": 0, "conduction_spin_splitting_coefficient_α_eV_Å": 0}, "structure": {"cell": {"a": 4.315, "b": 14.827, "c": 11.043}, "sites": [["Rb", "4c", 0, 0.2537, 0.25], ["Ag", "4c", 0, 0.5389, 0.25], ["Th", "4a", 0, 0, 0], ["Se", "4c", 0, 0.9324, 0.25], ["Se", "8f", 0, 0.3704, 0.5467]], "relaxed_in": "r²SCAN+rVV10", "starting_structure": "a calculated one from the Open Quantum Materials Database"}, "ground_state": {"method": "r²SCAN+rVV10", "program": "dft", "energy_above_hull_meV_per_atom": 0, "magnetic_order": "none"}, "notes_on_the_results": {"notes": ["Without the coupling, the valence edge at Γ has three levels within 362 meV. With it, the second pair of levels there lies 187 meV lower than the first, and the third 434 meV lower. The closest fit to one threefold level has a split-off energy of 208 meV. That doesn't count as a value, since levels so far apart may be unrelated, and fit by chance.", "Without the coupling, the conduction edge isn't a threefold level that lies clear of the other bands, so it gets no split-off energy."]}, "run_times": {"this_property": ["r²SCAN single point, 2 runs (12 atoms): 11 s (24 k-points) and 22 s (120 k-points) on 4 vCPUs (Intel Xeon).", "r²SCAN single point with band energies (12 atoms, 24 k-points, bands at 52 k-points): 10 s on 16 vCPUs (AMD EPYC).", "r²SCAN single point with band energies (12 atoms, 24 k-points, bands at 8 k-points): 15 s on 4 vCPUs (Intel Xeon).", "r²SCAN+SOC single point with band energies (12 atoms, 24 k-points, with a search for the band edges over many further k-points): 15 s on 16 vCPUs (AMD EPYC).", "Together these used 9.9 vCPU-minutes."]}}